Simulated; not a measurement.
{"formula": "La4Ti5Si4O22", "space_group": "C2/m", "property": "effective masses", "method": {"name": "r²SCAN+U without spin–orbit coupling or phonons, as the bare bands' conductivity masses, averaged over each edge's carriers at 300 K", "program": "The DFT code and BoltzTraP2 26.3.1", "known_error": "We have no test on magnets, whose masses depend strongly on the functional and the U."}, "notes": ["A carrier's mass is the harmonic mean over directions.", "The distance to the next band is the least at one k-point, among the states within 0.1 eV of the edge.", "The masses are averaged over magnetic domains.", "A density-of-states mass is that of one band with both spins which would hold as many carriers.", "The moments are held in their order, which a real crystal may have lost at 300 K. Another order, even of nearly the same energy, can halve or double a heavy mass.", "Values are capped at 50 mₑ. A heavier mass is only rough, and the interpolation's noise can make it far too light.", "These masses can depend strongly on the U, and with the same U two codes differed by a quarter in one of our tests. Real carriers in such a crystal may hop as small polarons, which are left out.", "Coordinates of k are in the reciprocal axes of the conventional cell.", "The remaining notes are on the crystal's structure and ground state.", "r²SCAN+U can choose the wrong magnetic order, or give one to a crystal that really has none.", "A U can give moments to a compound with one d electron that really has none, as it does the metal SrVO₃, and VO₂, whose ions really pair."], "caution": "Some of these results are doubtful; see the notes after them.", "values": {"electron_mass_mₑ": 2.0, "electron_masses_by_direction_mₑ": {"along b": 0.68, "at 4° from a": 41, "at 4° from the normal to the ab plane": "over 50"}, "electron_density_of_states_mass_mₑ": 3.5, "effective_density_of_conduction_states_at_300_K_per_cm3": 1.7e+20, "conduction_bottom_at": "zone-boundary point k = (1, 0, 0)", "distance_to_the_next_conduction_band_of_its_spin_eV": 0.34, "distance_to_the_conduction_bottom_of_the_other_spin_eV": 0.03, "hole_mass_mₑ": 1.2, "hole_masses_by_direction_mₑ": {"along b": 0.45, "along a": 6.5, "normal to the ab plane": "over 50"}, "hole_density_of_states_mass_mₑ": 2.0, "effective_density_of_valence_states_at_300_K_per_cm3": 7e+19, "valence_top_at": "zone-boundary point k = (0.5, 0.5, −0.5)", "distance_to_the_next_valence_band_of_its_spin_eV": 0.22, "distance_to_the_valence_top_of_the_other_spin_eV": 0.25}, "structure": {"cell": {"a": 13.616, "b": 5.727, "c": 11.164, "beta": 100.71}, "sites": [["La", "4i", 0.1432, 0, 0.2585], ["La", "4i", 0.4298, 0, 0.2544], ["Ti", "2a", 0, 0, 0], ["Ti", "2b", 0, 0.5, 0], ["Ti", "2c", 0, 0, 0.5], ["Ti", "4e", 0.25, 0.25, 0], ["Si", "4i", 0.2038, 0, 0.7294], ["Si", "4i", 0.3608, 0, 0.544], ["O", "4i", 0.0901, 0, 0.6584], ["O", "4i", 0.1498, 0, 0.0214], ["O", "4i", 0.2806, 0, 0.6356], ["O", "4i", 0.3116, 0, 0.4031], ["O", "4i", 0.3592, 0, 0.0262], ["O", "8j", 0.0218, 0.2563, 0.1311], ["O", "8j", 0.0709, 0.2683, 0.4131], ["O", "8j", 0.2245, 0.2347, 0.8117]], "relaxed_in": "r²SCAN+U (U = 1.4 eV on Ti)", "starting_structure": "a calculated one from the Materials Project"}, "ground_state": {"method": "r²SCAN+U", "program": "dft", "energy_above_hull_meV_per_atom": 0, "magnetic_order": "ferrimagnetic", "kind_of_order_is_decided_in_this_method": false}, "notes_on_the_results": {"notes": ["Electrons, whose edge lies at the zone-boundary point k = (1, 0, 0): 0.68 mₑ along b, 41.0 at 4° from a and 150 at 4° from the normal to the ab plane, with a harmonic mean of 2.01. Their density-of-states mass, that of one band with both spins which would hold as many carriers as all their valleys do, is 3.52 mₑ. At the edge's own wavevector, the next band of its spin lies 0.61 eV higher. Among the states within 0.1 eV of the edge, that vertical distance falls to about 0.34 eV. The other spin's edge lies about 0.03 eV higher.", "Holes, whose edge lies at the zone-boundary point k = (0.5, 0.5, −0.5): 0.45 mₑ along b, 6.52 along a and 600 normal to the ab plane, with a harmonic mean of 1.25. Their density-of-states mass, that of one band with both spins which would hold as many carriers as all their valleys do, is 1.98 mₑ. At the edge's own wavevector, the next band of its spin lies 0.33 eV lower. Among the states within 0.1 eV of the edge, that vertical distance falls to about 0.22 eV. The other spin's edge lies about 0.25 eV lower.", "The gap of these bands, 0.54 eV, is well under HSE06's, 1.06, but HSE06 can overstate the gaps of such compounds, so either may be the nearer.", "The real crystal may be a metal, without these band edges.", "The remaining notes are on the crystal's structure and ground state.", "The magnetic order is undecided, since the lowest states are too close to rank with confidence."]}, "run_times": {"this_property": ["r²SCAN+U single point with band energies, 5 runs (35 atoms, 120 k-points, spin-polarised): from 71 s (bands at 74 k-points) to 2.6 min (bands at 302 k-points) on 16 vCPUs (AMD EPYC), summing to 10 min.", "BoltzTraP2, band interpolation and Boltzmann transport (35 atoms, 8 bands, 607 irreducible k-points): 7 s on 4 vCPUs (AMD EPYC).", "Together these used 2.7 vCPU-hours."]}}